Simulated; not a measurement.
{"conductor": "TiSi2 (C54)", "space_group": "Fddd", "boundary": "(111) twin boundary", "disorientation_deg": 78, "series": ["The resistance of grain boundaries in TiSi2 (C54): twins by 180° about the boundary's normal", "The resistance of the (111) twin boundary in C54 conductors"], "method": "Landauer transmission at zero bias between two semi-infinite perfect crystals, from plane-wave PAW DFT in our DFT code, in r²SCAN, PBEsol and LAK (the meta-GGA of Lebeda, Aschebrock and Kümmel), all on one structure. The junction's potential comes from a slab of 82 atoms, with about 15 Å or more of each crystal, k-points that span 38 Å or more, a Gaussian smearing of 0.1 eV and no search for lower electronic states. The program then solved that slab again with Fermi–Dirac occupations at 300 K, on k-points that it chose for an error of 1% in the resistance (130 inequivalent ones in r²SCAN, where the table of runs counts the first run's). Each crystal's potential comes from a bulk run of its own. The plane waves fade out smoothly around 360 eV in r²SCAN, 330 eV in PBEsol and 570 eV in LAK. The conductance per area, G, is averaged over the electrons' energies at 300 K, with the atoms at rest, and is summed over 1,531 inequivalent k-points in r²SCAN, which the program refined. With G₁ and G₂ the perfect crystals' ballistic conductances, the specific resistance is 1/G − (1/G₁ + 1/G₂)/2, a formula that takes the arriving electrons' directions to be randomised. 1 fΩ m² is 10⁻¹⁵ Ω m².", "structure_found_by": "The clean boundary is flat, ordered and at 0 K. 1,001 trials on interatomic potentials, ranked by the learned potential PET-MAD, proposed its forms, at the crystal's own composition. r²SCAN relaxed the best in a periodic bicrystal, whose boundaries are about 15 Å apart, and this is the lowest that ended soundly, or the simplest that ties with it. It was then set between two perfect crystals at r²SCAN's lattice, which were held at the offset of that bicrystal's grains, and r²SCAN relaxed the 21 Å between them again, in a slab with about 7 Å or more of each.", "tests": "On 15 ordered grain boundaries in 11 conductors, 25 Å of each crystal in the slab changed the resistance by at most 0.5%. Relaxing a region about 10 Å thicker around each of those boundaries changed its resistance by at most 2%. As a second code, SIESTA with TBtrans repeated 200 of our smaller ordered boundaries in PBEsol, on the same structures and by the same formula. Of those, 95 had a guest, and 183 were drawn at random. It gave no result on 2 more. Our DFT code's whole resistance differed from SIESTA's by a median 1.3%, and by at most 20%.", "lab_check": "We found no usable measurement of the resistance of a boundary or fault in such a compound. On elemental metals' clean boundaries this method missed its lab check, as in earlier studies, since real polycrystals resisted up to several times as much.", "results": {"r²SCAN": {"specific_resistance_fOhm_m2": 1.63, "conductance_per_fOhm_m2": 0.3136, "perfect_crystal's_ballistic_conductance_per_fOhm_m2": 0.64, "percent_of_channels_reflected": 51.0, "program's_estimate_of_the_k_sum's_error_in_the_conductance_percent": 0.6}, "PBEsol": {"specific_resistance_fOhm_m2": 1.63, "conductance_per_fOhm_m2": 0.3125, "perfect_crystal's_ballistic_conductance_per_fOhm_m2": 0.639, "percent_of_channels_reflected": 51.1, "program's_estimate_of_the_k_sum's_error_in_the_conductance_percent": 0.6}, "LAK": {"specific_resistance_fOhm_m2": 1.63, "conductance_per_fOhm_m2": 0.3147, "perfect_crystal's_ballistic_conductance_per_fOhm_m2": 0.644, "percent_of_channels_reflected": 51.1, "program's_estimate_of_the_k_sum's_error_in_the_conductance_percent": 0.6}}, "range_across_methods_as_percent_of_their_mean": 0.6, "resistivity_that_one_such_boundary_across_a_line_every_10_nm_would_add_uOhm_cm": {"r²SCAN": 16.3, "PBEsol": 16.3, "LAK": 16.3}, "copper_calculated_likewise": {"boundary": "Σ5 (210)[001] symmetric tilt boundary", "specific_resistance_fOhm_m2": {"r²SCAN": 0.142, "PBEsol": 0.14, "LAK": 0.146}, "this_boundary's_over_that": {"r²SCAN": 11, "PBEsol": 12, "LAK": 11}}, "the_boundary": {"about": "In r²SCAN, for the clean boundary in the periodic bicrystal. A bond joins unlike atoms within 3.47 Å. An atom is disturbed if its neighbours lie, as a root mean square, over a tenth of the shortest bond from their places in either grain.", "lattice_constants_A": [4.779, 8.228, 8.521], "energy_J_m2": 0.913, "excess_volume_A3_per_A2": 0.11, "repeat's_area_A2": 22.5, "the_boundary's_plane_is": "a mirror", "disturbed_atoms_per_nm2": 26.6, "net_bonds_missing_per_nm2": 8.9, "shortest_distances_A": {"bicrystal": {"Si–Si": 2.41, "Si–Ti": 2.53, "Ti–Ti": 2.93}, "bulk": {"Si–Si": 2.52, "Si–Ti": 2.55, "Ti–Ti": 3.19}}}, "its_electrons": {"method": "r²SCAN", "percent_reflected_at_0.15_eV_below_the_Fermi_level_at_it_and_0.15_eV_above": [54, 51, 46], "least_and_most_Bader_charge_e": {"between_the_crystals": {"Si": [-0.68, -0.58], "Ti": [1.2, 1.25]}, "in_the_lower_crystal": {"Ti": 1.25, "Si": -0.62}}}, "structure": {"repeat_in_the_plane_A": [[4.7576, 0.0, 0.0], [1.2001, 4.7353, 0.0]], "lower_crystal": {"fills_the_heights_below_A": 4.376, "vectors_A": [[-4.7576, 0.0, 0.0], [-1.2001, -4.7353, 0.0], [2.4001, 1.8031, 3.7183]], "atoms_A": [["Ti", 2.389, 1.86, 8.884], ["Ti", 3.568, 2.875, 6.095], ["Si", 5.903, 3.598, 2.702], ["Si", 3.591, 4.184, 3.911], ["Si", 5.969, 2.267, 4.84], ["Si", 1.167, 3.484, 7.35]]}, "atoms_between_A": [["Si", 1.208, 2.271, 4.844], ["Ti", 4.749, 0.057, 5.162], ["Ti", 3.566, 2.876, 6.095], ["Si", 2.351, 0.666, 6.417], ["Si", 1.165, 3.486, 7.349], ["Si", 4.788, 1.251, 7.629], ["Si", 3.607, 4.071, 8.55], ["Ti", 2.385, 1.858, 8.885], ["Ti", 1.213, 4.678, 9.819], ["Si", 4.74, 2.47, 10.118], ["Si", 2.364, 0.529, 11.054], ["Si", 2.418, 3.023, 11.33], ["Si", 4.81, 1.134, 12.286], ["Ti", 4.758, 3.648, 12.646], ["Ti", 2.453, 1.732, 13.516], ["Si", 2.345, 4.247, 13.752], ["Si", 4.902, 2.324, 14.979], ["Si", 3.644, -0.003, 14.979], ["Si", 2.345, 4.247, 16.207], ["Ti", 2.453, 1.732, 16.443], ["Ti", 4.758, 3.648, 17.313], ["Si", 4.81, 1.134, 17.673], ["Si", 2.418, 3.023, 18.628], ["Si", 2.364, 0.529, 18.905], ["Si", 4.74, 2.47, 19.841], ["Ti", 1.213, 4.678, 20.139], ["Ti", 2.385, 1.858, 21.073], ["Si", 3.607, 4.071, 21.408], ["Si", 4.788, 1.251, 22.33], ["Si", 1.165, 3.486, 22.61], ["Si", 2.351, 0.666, 23.542], ["Ti", 3.566, 2.876, 23.863], ["Ti", 4.749, 0.057, 24.797], ["Si", 1.208, 2.271, 25.114]], "upper_crystal": {"fills_the_heights_above_A": 25.583, "vectors_A": [[4.7576, 0.0, 0.0], [1.2001, 4.7353, 0.0], [-2.4001, -1.8031, 3.7183]], "atoms_A": [["Ti", 3.568, 2.875, 23.863], ["Ti", 2.389, 1.86, 21.074], ["Si", 0.055, 1.138, 17.682], ["Si", 2.367, 0.552, 18.89], ["Si", -0.012, 2.469, 19.82], ["Si", 4.791, 1.251, 22.329]]}}, "run_times": ["r²SCAN relaxation between two leads, in our DFT code (56 atoms): 9 s on one H200.", "r²SCAN transmission in our DFT code (82 atoms): 67 s on one H200.", "PBEsol transmission in our DFT code (82 atoms): 68 s on one H200.", "LAK transmission in our DFT code (82 atoms): 122 s on one H200."]}